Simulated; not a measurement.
{"material": "amorphous SiO₂/largely crystalline HfO₂ with an oxide layer of 75% B and 25% Nb", "family": "dipole layers between amorphous silica and largely crystalline hafnia", "design": {"dopant": "Nb", "codopant": "B", "share": 75}, "added_cations_1e14_per_cm2": {"B": 5.44, "Nb": 1.81}, "method": "Learned potentials made this structure. NEP89 quenched the two films, and PET-MAD relaxed them, and then, with every mass set to 25 u, melted the middle of the stack at 5000 K, held it at 3200 K for 4.5 ps, cooled it to 1400 K in 9 ps and then to 100 K, and relaxed it. r²SCAN at 500 eV (PAW, Γ point, dipole correction) then relaxed it for up to 12 steps, towards 0.12 eV/Å. Atoms tagged 0 stayed where the potentials put them, and those tagged 2 moved as one body. The undoped stacks' and crystalline oxides' values were calculated beforehand in the DFT code, with the same PAW files. A threshold shift is the vacuum step of a blank, which is the same stack with a layer of HfO₂, less this stack's.", "check_against_measurements": "This method missed its check: for six elements, differences between mean shifts were 0.32 V off, where 0.25 was allowed and predicting no change gives 0.44. That supports a large change's direction, and not its size. The other quantities are unchecked. No measured shift was compared for B. No measured shift was compared for Nb.", "limits": "There is no silicon channel, gate metal or fixed charge, and the layer was put at the interface by hand. The potentials have no explicit long-range electrostatics. PET-MAD's energies favour large dipoles more than r²SCAN's do, so it probably exaggerates differences between layers. The slab's free faces can set its gap. The melt's height is fixed by an assumed volume for each oxide, which the added thickness mostly repeats.", "note": "This is one small glass. Its step scatters from glass to glass by 0.6 to 1.2 V, depending on the layer, so only the mean of many is a prediction. A state's shares are as the DFT code divides it among the atoms, and another division would give other shares.", "zero_of_the_shifts": "The blank only adds HfO₂ to HfO₂, which should shift nothing, yet its vacuum step lies 0.26 ± 0.05 V from that of the stack with no layer, for an unknown cause. So the zero of these shifts is unsure by about that much, and those from the blank were mostly more negative than the measured ones. This layer's mean shift is negative from the blank and positive from the stack with no layer, so the calculation doesn't show which way it moves a threshold.", "threshold_shift_of_all_cells_V": {"mean": -0.099, "standard_error": 0.079, "cells": 126, "mean_from_the_stack_with_no_layer": 0.168}, "r2SCAN": {"vacuum_step_hafnia_less_silica_eV": -1.031, "slab_gap_eV": 3.658, "highest_filled_state_shares": {"O": 0.96, "Si": 0.0, "Hf": 0.03, "B": 0.01, "Nb": 0.0}, "lowest_empty_state_shares": {"O": 0.31, "Si": 0.02, "Hf": 0.03, "B": 0.01, "Nb": 0.64}, "threshold_shift_V": -0.671, "largest_force_left_eV_per_angstrom": 0.085, "dopants": {"B": {"effective_coordination_number": 2.97, "oxygen_bond_angstrom": 1.375, "share_of_its_oxygens_on_Si": 0.29, "share_of_its_oxygens_on_Hf": 0.71}, "Nb": {"effective_coordination_number": 4.01, "oxygen_bond_angstrom": 1.862, "share_of_its_oxygens_on_Si": 0.38, "share_of_its_oxygens_on_Hf": 0.62}}, "Si_O_Si_bridges": 44, "oxygens_on_one_Si": 8, "O_O_bonds": 0}, "structure_from_the_learned_potentials": {"cell_angstrom": [10.5, 10.5, 29.0], "elements": "O O O O O Si Si Si Si O Si Si O O O O O O O O Si Si O O Si Si O O O O Si O O Si Si O O Si O O Si Si Si Si O Si O O O O O O Si Si O O O Si O O O O O Si O O O O O Si O O Hf O Hf Hf Hf Hf O O O O O O O O O O O Hf O O O O O O O O O O O O O O Hf Hf Hf O O O O O Hf Hf Hf O O O O O Hf Hf Hf Hf Hf Hf O Hf O Hf Hf O O O O O Hf Hf O O Hf O O O O O O O O B Nb Nb B O O O O O O O B B B O B O", "tags": "0110100111100100111001010110001111000011111110111000011100000000001110012211112111212112212221211212122112122121212112121221222211221111212221121111111111111111111111", "positions_angstrom": [[1.5, 6.109, 8.676], [0.144, 1.344, 11.772], [9.789, 9.064, 15.0], [9.453, 1.032, 5.349], [0.193, 7.599, 12.79], [4.208, 8.184, 6.354], [9.647, 2.476, 6.144], [9.678, 6.903, 11.736], [1.604, 7.215, 13.498], [3.84, 9.225, 10.732], [7.321, 4.096, 9.612], [3.072, 6.487, 8.542], [7.533, 4.379, 8.045], [10.029, 5.314, 11.753], [8.498, 3.562, 5.73], [2.8, 2.696, 7.668], [2.226, 1.391, 9.987], [0.88, 3.484, 10.543], [6.163, 5.139, 12.81], [9.347, 2.106, 7.707], [7.524, 4.675, 6.459], [10.018, 4.316, 10.478], [7.769, 8.031, 7.788], [2.471, 2.384, 12.444], [6.704, 9.218, 7.818], [0.01, 6.599, 8.935], [5.466, 7.375, 11.727], [3.265, 4.152, 5.584], [8.193, 6.123, 6.074], [9.105, 8.671, 5.548], [1.456, 2.127, 11.216], [5.667, 2.824, 12.476], [9.154, 0.447, 9.848], [6.392, 1.984, 11.321], [9.963, 10.041, 5.86], [0.976, 9.902, 5.341], [5.645, 8.907, 6.632], [2.952, 1.328, 8.533], [5.628, 0.58, 11.113], [4.9, 0.169, 16.196], [6.648, 6.255, 11.735], [3.935, 7.676, 11.261], [9.172, 0.743, 11.433], [3.142, 2.842, 13.865], [9.82, 5.169, 9.122], [2.338, 2.895, 6.111], [7.878, 1.628, 11.848], [3.608, 6.659, 10.052], [6.838, 5.487, 10.307], [3.351, 7.867, 7.707], [0.69, 3.065, 5.979], [9.98, 10.101, 7.482], [4.397, 5.188, 6.222], [4.923, 10.193, 9.968], [5.931, 9.159, 9.241], [8.97, 9.963, 12.413], [5.934, 4.643, 6.019], [2.359, 10.478, 5.956], [3.961, 5.355, 7.79], [3.424, 9.337, 5.534], [2.252, 0.192, 7.588], [2.692, 1.472, 5.361], [4.458, 0.77, 8.796], [8.807, 7.499, 6.681], [10.143, 7.243, 7.544], [4.354, 6.725, 5.607], [10.124, 7.476, 10.253], [8.645, 3.497, 10.372], [6.309, 2.863, 9.941], [9.003, 0.622, 8.264], [7.481, 0.161, 7.834], [2.852, 7.368, 12.454], [3.99, 5.01, 23.23], [5.14, 3.259, 23.655], [8.334, 8.852, 19.198], [5.586, 10.437, 18.019], [2.187, 4.965, 19.327], [7.482, 1.682, 19.556], [10.39, 3.268, 23.659], [1.505, 3.065, 20.011], [3.591, 9.897, 14.382], [9.62, 9.134, 17.78], [2.698, 3.266, 23.606], [7.119, 6.164, 15.365], [5.46, 5.01, 21.841], [3.941, 6.417, 19.222], [0.103, 6.595, 16.882], [5.459, 8.512, 21.839], [10.386, 10.267, 23.654], [2.957, 8.203, 19.475], [7.944, 10.266, 23.604], [7.986, 8.515, 21.647], [5.461, 1.513, 21.836], [6.958, 9.072, 14.728], [2.695, 10.263, 23.602], [6.682, 3.54, 20.069], [0.124, 1.662, 17.482], [2.739, 1.518, 21.647], [1.53, 0.063, 20.025], [2.737, 8.517, 21.642], [2.103, 8.304, 17.789], [5.137, 10.262, 23.652], [5.134, 6.76, 23.654], [9.198, 2.878, 19.754], [6.181, 7.761, 15.982], [1.325, 10.268, 22.129], [5.473, 5.066, 18.994], [7.988, 5.014, 21.649], [10.386, 6.764, 23.655], [4.132, 4.137, 13.612], [7.943, 6.768, 23.605], [9.147, 6.859, 18.904], [6.578, 3.262, 22.129], [3.363, 1.675, 19.538], [1.328, 3.268, 22.131], [6.774, 6.31, 19.894], [7.8, 4.227, 17.913], [7.99, 1.518, 21.648], [6.748, 10.198, 19.897], [7.947, 3.266, 23.606], [8.231, 2.808, 16.409], [3.988, 8.511, 23.227], [9.238, 8.515, 23.232], [8.55, 4.858, 19.595], [6.574, 6.762, 22.13], [9.241, 5.014, 23.233], [2.694, 6.767, 23.598], [3.993, 1.512, 23.23], [1.529, 6.786, 20.062], [0.153, 1.459, 19.461], [6.576, 10.263, 22.129], [0.209, 8.517, 21.842], [9.131, 0.196, 19.711], [6.736, 3.814, 15.618], [2.005, 8.224, 14.752], [1.971, 3.302, 14.895], [9.242, 1.517, 23.234], [0.601, 8.754, 16.589], [0.211, 1.521, 21.843], [2.739, 5.012, 21.645], [1.323, 6.766, 22.126], [5.308, 1.665, 18.959], [4.003, 1.692, 14.591], [0.209, 5.016, 21.84], [0.014, 5.058, 18.743], [6.747, 8.67, 17.733], [2.172, 4.815, 17.293], [9.912, 3.905, 15.947], [2.45, 1.569, 17.819], [6.522, 5.105, 16.015], [8.495, 10.055, 14.281], [1.06, 4.702, 15.819], [1.349, 1.106, 17.103], [4.022, 9.948, 19.149], [7.477, 1.3, 17.596], [5.638, 5.547, 17.023], [1.41, 0.072, 16.26], [1.368, 5.825, 14.283], [4.278, 7.87, 15.468], [8.457, 1.259, 14.979], [10.153, 6.256, 18.124], [5.343, 4.052, 12.975], [3.355, 8.663, 14.896], [3.89, 3.757, 19.376], [4.17, 0.433, 15.077], [8.078, 7.009, 12.06]]}, "structure_after_r2SCAN": {"cell_angstrom": [10.5, 10.5, 29.0], "elements": "O O O O O Si Si Si Si O Si Si O O O O O O O O Si Si O O Si Si O O O O Si O O Si Si O O Si O O Si Si Si Si O Si O O O O O O Si Si O O O Si O O O O O Si O O O O O Si O O Hf O Hf Hf Hf Hf O O O O O O O O O O O Hf O O O O O O O O O O O O O O Hf Hf Hf O O O O O Hf Hf Hf O O O O O Hf Hf Hf Hf Hf Hf O Hf O Hf Hf O O O O O Hf Hf O O Hf O O O O O O O O B Nb Nb B O O O O O O O B B B O B O", "tags": "0110100111100100111001010110001111000011111110111000011100000000001110012211112111212112212221211212122112122121212112121221222211221111212221121111111111111111111111", "positions_angstrom": [[1.5, 6.109, 8.676], [0.166, 1.38, 11.764], [9.834, 9.09, 14.92], [9.453, 1.032, 5.349], [0.241, 7.667, 12.731], [4.208, 8.184, 6.354], [9.647, 2.476, 6.144], [9.703, 6.952, 11.716], [1.66, 7.3, 13.414], [3.85, 9.254, 10.702], [7.344, 4.119, 9.618], [3.072, 6.487, 8.542], [7.533, 4.379, 8.045], [10.059, 5.363, 11.737], [8.498, 3.562, 5.73], [2.8, 2.696, 7.668], [2.221, 1.4, 9.976], [0.897, 3.518, 10.532], [6.206, 5.17, 12.761], [9.347, 2.106, 7.707], [7.524, 4.675, 6.459], [10.033, 4.347, 10.481], [7.769, 8.031, 7.788], [2.509, 2.428, 12.401], [6.704, 9.218, 7.818], [0.015, 6.61, 8.932], [5.515, 7.418, 11.678], [3.265, 4.152, 5.584], [8.193, 6.123, 6.074], [9.105, 8.671, 5.548], [1.474, 2.16, 11.199], [5.757, 2.838, 12.52], [9.189, 0.454, 9.835], [6.428, 2.002, 11.335], [9.963, 10.041, 5.86], [0.976, 9.902, 5.341], [5.645, 8.907, 6.632], [2.952, 1.328, 8.533], [5.644, 0.61, 11.11], [4.95, 0.199, 16.073], [6.69, 6.296, 11.707], [3.988, 7.707, 11.21], [9.215, 0.75, 11.412], [3.173, 2.904, 13.816], [9.816, 5.186, 9.12], [2.338, 2.895, 6.111], [7.913, 1.609, 11.839], [3.646, 6.664, 10.032], [6.886, 5.533, 10.277], [3.351, 7.867, 7.707], [0.69, 3.065, 5.979], [9.98, 10.101, 7.482], [4.397, 5.188, 6.222], [4.948, 10.216, 9.967], [5.949, 9.17, 9.247], [9.035, 9.931, 12.333], [5.934, 4.643, 6.019], [2.359, 10.478, 5.956], [3.961, 5.355, 7.79], [3.424, 9.337, 5.534], [2.252, 0.192, 7.588], [2.692, 1.472, 5.361], [4.458, 0.77, 8.796], [8.807, 7.499, 6.681], [10.143, 7.243, 7.544], [4.354, 6.725, 5.607], [10.12, 7.512, 10.224], [8.664, 3.52, 10.391], [6.327, 2.895, 9.965], [9.003, 0.622, 8.264], [7.481, 0.161, 7.834], [2.906, 7.416, 12.389], [4.137, 5.142, 23.036], [5.287, 3.391, 23.461], [8.471, 8.98, 19.037], [5.72, 10.549, 17.865], [2.336, 5.085, 19.15], [7.606, 1.814, 19.368], [10.537, 3.4, 23.465], [1.641, 3.201, 19.827], [3.679, 9.97, 14.218], [9.814, 9.253, 17.676], [2.845, 3.398, 23.412], [7.3, 6.299, 15.156], [5.608, 5.142, 21.647], [4.101, 6.53, 19.005], [0.251, 6.732, 16.741], [5.607, 8.644, 21.645], [10.534, 10.399, 23.46], [3.121, 8.302, 19.274], [8.092, 10.398, 23.41], [8.134, 8.648, 21.453], [5.608, 1.645, 21.642], [6.999, 9.161, 14.624], [2.842, 10.395, 23.408], [6.803, 3.661, 19.891], [0.132, 1.848, 17.26], [2.886, 1.65, 21.452], [1.661, 0.218, 19.837], [2.885, 8.649, 21.448], [2.316, 8.472, 17.57], [5.284, 10.394, 23.457], [5.282, 6.892, 23.46], [9.323, 3.009, 19.572], [6.262, 7.805, 15.874], [1.473, 10.4, 21.934], [5.625, 5.141, 18.763], [8.136, 5.146, 21.455], [10.533, 6.896, 23.461], [4.163, 4.19, 13.537], [8.091, 6.901, 23.411], [9.284, 6.986, 18.754], [6.726, 3.394, 21.935], [3.463, 1.778, 19.342], [1.476, 3.401, 21.937], [6.898, 6.4, 19.678], [7.866, 4.315, 17.748], [8.137, 1.65, 21.454], [6.881, 10.333, 19.724], [8.094, 3.398, 23.412], [8.38, 2.884, 16.231], [4.135, 8.643, 23.033], [9.385, 8.647, 23.038], [8.671, 4.98, 19.405], [6.722, 6.894, 21.936], [9.388, 5.146, 23.039], [2.841, 6.899, 23.404], [4.14, 1.644, 23.036], [1.673, 6.93, 19.85], [0.281, 1.606, 19.258], [6.724, 10.395, 21.935], [0.357, 8.649, 21.648], [9.263, 0.344, 19.528], [6.922, 3.928, 15.404], [2.087, 8.32, 14.638], [2.003, 3.367, 14.836], [9.389, 1.649, 23.04], [0.746, 8.886, 16.438], [0.358, 1.653, 21.649], [2.886, 5.144, 21.45], [1.471, 6.898, 21.932], [5.41, 1.789, 18.758], [4.043, 1.767, 14.545], [0.356, 5.148, 21.646], [0.146, 5.177, 18.568], [6.885, 8.77, 17.578], [2.334, 4.959, 17.131], [9.981, 4.079, 15.793], [2.438, 1.698, 17.668], [6.714, 5.224, 15.787], [8.556, 10.092, 14.192], [1.151, 4.833, 15.717], [1.361, 1.279, 16.889], [4.157, 10.075, 19.002], [7.583, 1.388, 17.418], [5.8, 5.675, 16.783], [1.436, 0.243, 16.048], [1.467, 5.895, 14.167], [4.383, 7.913, 15.258], [8.584, 1.323, 14.836], [10.294, 6.39, 17.98], [5.396, 4.083, 12.95], [3.461, 8.73, 14.73], [4.023, 3.873, 19.162], [4.226, 0.49, 14.96], [8.108, 7.055, 12.047]]}, "run_times": ["melt and quench of 2 cells with the learned potential PET-MAD, 64 runs (166 atoms): 2,622 to 7,358 s each on 4 vCPUs (AMD EPYC, Intel Xeon).", "r²SCAN relaxation, 128 runs (166 atoms): 108 to 1,376 s each on 16 vCPUs (AMD EPYC, Intel Xeon).", "HSE06 single point, 4 runs (166 atoms): 600 to 848 s each on 16 vCPUs (AMD EPYC, Intel Xeon)."]}